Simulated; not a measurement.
{"formula": "Ho", "space_group": "P6_3/mmc", "property": "the elastic constants, and the bulk, shear and Young's moduli", "method": {"name": "small strains, starting from the crystal as relaxed in r²SCAN+D3", "program": "our DFT code", "run_in": "r²SCAN+D3", "as_run": ["Our DFT code strained the relaxed crystal, in r²SCAN+D3."], "in_general": "The cell is strained slightly along each independent direction, its atoms are relaxed, and the elastic constants are read from the stresses, in the ground state's own method and magnetic order. The moduli are Hill's means for a dense polycrystal at 0 K. They say how a perfect crystal gives at first, and nothing of when it yields or breaks. Our DFT code, VASP or ABINIT gives the forces and stresses, and our own scripts fit the constants to them. Outside our DFT code they also relax the atoms, and they correct VASP's stress for its cutoff.", "caveats": ["Our PAW files hold the 4f electrons of Ho in the core, as those of a trivalent ion, so its 4f moments and levels are left out unless a method treats that shell by name."]}, "notes": ["Our DFT code strained the relaxed crystal, in r²SCAN+D3."], "structure": {"cell": {"a": 3.553, "c": 5.677}, "sites": [["Ho", "2c", "1/3", "2/3", 0.25]], "relaxed_in": "r²SCAN+D3", "starting_structure": "a measured one from the Crystallography Open Database"}, "values": {"bulk_modulus_in_GPa": 44, "shear_modulus_in_GPa": 31, "Young's_modulus_in_GPa": 76}, "notes_on_the_results": {"notes": ["Elastic constants in GPa (atoms relaxed under strains of about 2%, x along a and y in the plane of a and b): C₁₁ = 89.1, C₁₂ = 30.3, C₁₃ = 16.9, C₃₃ = 90.6, C₄₄ = 29.9.", "A polycrystal, by Hill's mean: bulk modulus 44.0 GPa, shear modulus 31.3 GPa, Young's modulus 76.0 GPa, Poisson's ratio 0.21."]}, "run_times": {"this_calculation": ["Our DFT code, r²SCAN+D3 relaxation in a fixed cell for the elastic constants, 5 runs (2 atoms, 7,935 k-points, spin-polarised): from 14 s (1 step) to 93 s (3 steps) on 16 vCPUs (AMD EPYC), summing to 3.7 min."]}}